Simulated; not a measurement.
{"formula": "KV4O8", "space_group": "I4/m", "property": "magnetic ground state among collinear orders", "method": {"name": "r²SCAN", "program": "dft", "known_error": "On oxides and halides that come out as metals without a U in our tests, it told rightly whether a magnet has a net moment or is an antiferromagnet in 25 of 44, and gave moments to 32 of 38 that have no magnetic order. Its competing phases and elements may have used any of our builds. Put on one zero, their energies agreed within 0.13 meV per atom in nine of ten, but about one magnetic run in fifty ended in another state."}, "notes": ["The moments are spins alone, and a site's is that within a sphere whose radius is about 0.4 of its atom's shortest bond.", "A label such as O1 counts that element's sites, in the structure's order.", "The polarisation is averaged over about 0.1 eV.", "Without a U, r²SCAN can turn an insulating oxide or halide with moments into a metal.", "r²SCAN can give a metal moments that are too large, or that the real one lacks, and can choose the wrong order."], "caution": "Some of these results are doubtful; see the notes after them.", "structure": {"cell": {"a": 9.826, "c": 2.98}, "sites": [["K", "2a", 0, 0, 0], ["V", "8h", 0.145, 0.3277, 0], ["O", "8h", 0.0399, 0.666, 0], ["O", "8h", 0.3014, 0.6551, 0]], "relaxed_in": "r²SCAN", "starting_structure": "a calculated one from the Materials Project"}, "values": {"magnetic_order": "ferromagnetic", "kind_of_order_is_decided_in_this_method": false, "net_moment_μB_per_formula_unit": 5.0, "magnetisation_T": 0.41, "site_moments_μB": {"V": 0.99, "O1": -0.07}, "spin_polarisation_at_fermi_level_percent": 100, "whole_band_gap_of_the_insulating_spin_eV": 3.23, "list_of_orders": [{"order": "parallel spins", "energy_meV_per_magnetic_atom": 0}, {"order": "spins opposed in half of the V–V pairs at 2.97 Å and none at 3.47 Å", "energy_meV_per_magnetic_atom": 18.3}, {"order": "spins opposed in 3/8 of the V–V pairs at 2.97 Å and 1/4 at 3.47 Å", "energy_meV_per_magnetic_atom": 35}, {"order": "spins opposed in none of the V–V pairs at 2.97 Å and half at 3.47 Å", "energy_meV_per_magnetic_atom": 40}]}, "ground_state": {"method": "r²SCAN", "program": "dft", "energy_above_hull_meV_per_atom": 12}, "notes_on_the_results": {"notes": ["A like structure relaxes to a lower minimum, which may have another magnetic order, so the kind of order isn't decided.", "By their coarse meshes of k-points, the list's energies can be several meV off.", "Another structure of this formula, one from the Materials Project in space group I4/m, which starts out like the crystal and relaxes to a lower minimum, lies 8 meV per atom below the crystal.", "This is the lowest state found from 11 collinear starts. The list's distances and energies, per V, are from rougher runs with fewer k-points, on the structure relaxed from parallel spins. With the two compared states relaxed and with the full k-points, the best other state lies 16.1 meV per V higher. The list leaves out further states, from +49 up.", "It is a half-metal, with its gap in the minority spin."]}}